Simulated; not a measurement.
{"material": "AlN with Mg on 12.5% of the cation sites and Sn on 12.5% of the cation sites, stress-free", "series": ["AlN with 6 Mg on cation sites and 6 X on cation sites, in a cell of 48 formula units, stress-free: the element X changes", "AlN with 6 X on cation sites and 6 Sn on cation sites, in a cell of 48 formula units, stress-free: the element X changes", "AlN with n Mg on cation sites and n Sn on cation sites, in a cell of 48 formula units, stress-free: the number n changes"], "method": "Plane-wave PAW DFT in our DFT code, with static nuclei, in a neutral periodic cell of 48 formula units, Al36Mg6Sn6N48. Structures were searched with the learned potential PET-MAD, which also proposed the steps, and relaxed on r²SCAN+rVV10's forces at the k-point (¼, ¼, ¼). Values in r²SCAN, PBEsol and LDA are each relaxed again in that functional, on its own lattice, and HSE06's are single points on the r²SCAN+rVV10 structures. Energies, gaps and charges are taken on four k-points that include Γ, after a search for lower electronic states, which also tries spin in the main method, and in the others if the gap is narrow. A gap is between the last filled and the first empty level there, a defect's included. The smooth cutoff is centred at 570 eV, or 510 eV in HSE06. The cell's size and c/a are free, and it keeps its hexagonal shape. The cations are in one fixed quasi-random arrangement. Coordinations are Hoppe's effective ones, with their weighted bond lengths. The dopants' and vacancies' sites aren't searched again in the reversed state, so it can differ in energy. Uniform reversal is a climbing elastic band on which the columns of atoms along c are held in step. The atoms are otherwise free. A barrier is its top over the starting state. That top wasn't tested for a second unstable direction, so a lower way may lie beside it. The polarisation is half the charge that a reversal moves along c, by Berry phases. Those phases, and the images' and the reversed state's energies, are at (¼, ¼, ¼). The steepest slope is the field along c at which the band's own path would run downhill throughout. Nothing is relaxed in a field, so it only estimates the intrinsic coercive field. Real films switch by nuclei and moving walls, at lower fields. The free path holds no atoms, and its barrier depends on the cell's size. It was searched with PET-MAD, on which its way between the saddles rests. The other methods have only the saddle that is highest in the main one.", "known_errors": ["The checks against measurements give mean differences, for r²SCAN+rVV10 unless another method is named. Our marks were set beforehand. A value's is in brackets, and changes between compositions or stresses have to be within 50% of their size, with 80% going the right way.", "The polarisation, against the remanent one of AlScN, AlBN, AlYN, AlGdN, GaScN and ZnMgO films: 7% off on 15 values (mark 10%); the changes are 37% off; 6 of 6 go the right way. This met our marks.", "The steepest slope of a uniform reversal's energy against its polarisation, in stress-free cells, against alloy films' coercive fields: 4.0 times as large on 9 values (mark 50%). This missed our marks. In clamped AlScN it's 6 times. Films switch by nuclei and moving walls.", "That slope's relative changes, against those of coercive fields: the changes are 39% off; 12 of 14 go the right way. This met our marks.", "Barriers have no measured values. Other dopants weren't checked, nor the effects of vacancies.", "VASP's r²SCAN+rVV10 differs by 1% on 6 barriers (of 228 meV per formula unit on average).", "In undoped crystals, on 24 barriers (of 409 meV per formula unit on average), the differences from the RPA are 3% for r²SCAN+rVV10, 4% for r²SCAN, 8% for PBEsol, 4% for LDA and 2% for HSE06.", "The free path is searched twice, the second time harder, and the lower sound one is kept. ", "Our DFT code warns that the Berry phases' mesh is coarse, but 2×2×4 k-points changed 7 polarisations by 0.2% at most.", "Another quasi-random arrangement of the dopants changed 12 uniform barriers by 4% on average, and 19 meV per formula unit at most."], "starting_state": {"r²SCAN+rVV10": {"a_A": 3.185, "c_A": 5.085, "c_over_a": 1.597, "mean_u": 0.3827, "least_and_most_buckling_of_a_column_A": [0.44, 0.69], "volume_per_cation_site_A3": 22.33, "by_element": {"Al": {"coordination": 3.9, "bond_A": 1.897, "bader_charge_e": 2.5}, "Sn": {"coordination": 4.0, "bond_A": 2.047, "bader_charge_e": 2.02}, "Mg": {"coordination": 3.9, "bond_A": 2.05, "bader_charge_e": 1.7}, "N": {"coordination": 3.8, "bond_A": 1.924, "bader_charge_e": -2.34}}}, "gap_eV": {"r²SCAN+rVV10": 2.01, "HSE06": 2.85}}, "uniform_reversal": {"by the layered hexagonal structure": {"motion": "Each buckled layer flattens, and buckles the other way.", "barrier_meV_per_formula_unit": {"r²SCAN+rVV10": 214.8, "r²SCAN": 224.6, "PBEsol": 188.5, "LDA": 187.3, "HSE06": 216.0}, "polarisation_uC_per_cm2": {"r²SCAN+rVV10": 127.6, "r²SCAN": 127.4, "PBEsol": 126.8, "LDA": 128.9}, "steepest_slope_as_a_field_there_and_back_MV_per_cm": {"r²SCAN+rVV10": [26.3, 25.6], "r²SCAN": [27.4, 26.8], "PBEsol": [23.2, 22.6], "LDA": [23.4, 22.8]}, "reversed_state's_energy_meV_per_formula_unit": {"r²SCAN+rVV10": -6.4, "r²SCAN": -6.1, "PBEsol": -6.1, "LDA": -6.6}, "r²SCAN+rVV10": {"anions'_mean_travel_against_the_cations_A": 1.191, "effective_charge_of_an_anion_over_that_travel_e": -2.99, "images": {"charge_switched_uC_per_cm2": [0.0, 8.4, 19.6, 35.3, 57.1, 85.8, 113.9, 158.1, 191.8, 216.8, 234.5, 246.7, 255.2], "energy_meV_per_formula_unit": [0.0, 16.0, 55.9, 110.6, 167.7, 206.4, 215.2, 206.7, 170.0, 110.8, 51.4, 9.4, -6.4], "largest_force_left_eV_per_A": 0.05}}, "top": {"r²SCAN+rVV10": {"a_A": 3.361, "c_A": 4.308, "c_over_a": 1.282, "mean_u": 0.488, "least_and_most_buckling_of_a_column_A": [0.04, 0.06], "volume_per_cation_site_A3": 21.08, "by_element": {"Al": {"coordination": 4.3, "bond_A": 1.947, "bader_charge_e": 2.52}, "Sn": {"coordination": 4.7, "bond_A": 2.078, "bader_charge_e": 2.16}, "Mg": {"coordination": 4.7, "bond_A": 2.093, "bader_charge_e": 1.71}, "N": {"coordination": 4.3, "bond_A": 1.976, "bader_charge_e": -2.37}}}, "gap_eV": {"r²SCAN+rVV10": 2.19, "HSE06": 2.99}}}}, "lowest_free_path_found": {"search": "PET-MAD relaxed 10 paths, towards 1 reversed state. The one that was kept, by its r²SCAN+rVV10 top, began as the route by the layered hexagonal structure, taken by single columns. It has 20 high summits in PET-MAD, of which r²SCAN+rVV10 refined 1.", "barrier_meV_per_formula_unit": {"r²SCAN+rVV10": 75.4, "r²SCAN": 72.0, "PBEsol": 72.8, "LDA": 75.8, "HSE06": 71.6}, "r²SCAN+rVV10": {"barrier_eV_per_cell": 3.62, "barrier_over_the_lowest_uniform_one": 0.35, "columns_at_the_top": {"under a fifth of the way": 8, "on their way": 1, "over four fifths of the way": 15}}, "top": {"r²SCAN+rVV10": {"a_A": 3.194, "c_A": 5.142, "c_over_a": 1.61, "mean_u": 0.535, "least_and_most_buckling_of_a_column_A": [-0.67, 0.73], "volume_per_cation_site_A3": 22.72, "by_element": {"Al": {"coordination": 3.9, "bond_A": 1.893, "bader_charge_e": 2.5}, "Sn": {"coordination": 3.9, "bond_A": 2.044, "bader_charge_e": 2.04}, "Mg": {"coordination": 3.9, "bond_A": 2.051, "bader_charge_e": 1.7}, "N": {"coordination": 3.8, "bond_A": 1.921, "bader_charge_e": -2.34}}}, "gap_eV": {"r²SCAN+rVV10": 2.0, "HSE06": 2.8}}}, "changes": {"from": "AlN, stress-free", "the barrier to uniform reversal by the layered hexagonal structure, in meV per formula unit": {"r²SCAN+rVV10": -11.4, "r²SCAN": -10.2, "PBEsol": -6.0, "LDA": -6.8, "HSE06": -7.6, "methods_agree_on_the_sign": "yes"}, "the barrier on the lowest free path found, in meV per formula unit": {"r²SCAN+rVV10": -19.6, "r²SCAN": -19.4, "PBEsol": -19.7, "LDA": -20.2, "HSE06": -20.4, "methods_agree_on_the_sign": "yes"}, "the polarisation that reverses by the layered hexagonal structure, in μC/cm²": {"r²SCAN+rVV10": -7.4, "r²SCAN": -7.3, "PBEsol": -7.0, "LDA": -7.1, "methods_agree_on_the_sign": "yes"}}, "r²SCAN+rVV10_structure_at_the_top_by_the_layered_hexagonal_structure": {"cell_A": [[10.084, 0.0, 0.0], [0.0, 11.644, 0.0], [0.0, 0.0, 8.616]], "fractional_positions": {"Al": "0.9969 0.0024 0.9732; 0.1600 0.2485 0.9700; 0.0013 0.1641 0.2262; 0.1617 0.4105 0.2137; 0.9958 0.0002 0.4742; 0.1628 0.2485 0.4782; 0.9989 0.1657 0.7211; 0.1573 0.4113 0.7340; 0.9993 0.5004 0.9633; 0.9981 0.6674 0.2340; 0.1660 0.9270 0.2350; 0.9983 0.5001 0.4844; 0.1583 0.7564 0.4847; 0.9936 0.6656 0.7140; 0.1653 0.9252 0.7127; 0.3284 0.1669 0.2296; 0.5023 0.4107 0.2225; 0.5020 0.2456 0.4813; 0.3309 0.4949 0.9636; 0.5053 0.7542 0.9522; 0.4999 0.9242 0.2184; 0.5065 0.7573 0.4954; 0.5012 0.9216 0.7300; 0.8368 0.2452 0.9632; 0.6684 0.1608 0.2290; 0.6691 0.9956 0.4735; 0.8338 0.2438 0.4833; 0.6716 0.1603 0.7180; 0.8363 0.4131 0.7252; 0.6688 0.5017 0.9533; 0.8369 0.7542 0.9630; 0.8359 0.9220 0.2212; 0.6708 0.5005 0.4939; 0.8359 0.7564 0.4840; 0.6739 0.6700 0.7256; 0.8350 0.9209 0.7264", "Sn": "0.1587 0.7556 0.9615; 0.5007 0.2482 0.9633; 0.3326 0.6673 0.2225; 0.3308 0.4927 0.4865; 0.8364 0.4113 0.2219; 0.6710 0.6706 0.2221", "Mg": "0.3329 0.0004 0.9717; 0.3378 0.0007 0.4749; 0.3280 0.1628 0.7192; 0.5044 0.4146 0.7242; 0.3324 0.6693 0.7243; 0.6707 0.9961 0.9736", "N": "0.9987 0.0035 0.2203; 0.1574 0.2508 0.2159; 0.9981 0.1660 0.4689; 0.1519 0.4132 0.4625; 0.9974 0.0038 0.7146; 0.1513 0.2547 0.7194; 0.9973 0.1657 0.9662; 0.1609 0.4177 0.9722; 0.0067 0.5065 0.2156; 0.1550 0.7547 0.2228; 0.9967 0.6637 0.4723; 0.1523 0.9138 0.4664; 0.9977 0.4998 0.7195; 0.1506 0.7551 0.7125; 0.9882 0.6598 0.9632; 0.1544 0.9245 0.9680; 0.3323 0.0012 0.2222; 0.5063 0.2484 0.2210; 0.3310 0.1844 0.4565; 0.5133 0.4155 0.4597; 0.3330 0.9881 0.7155; 0.5133 0.2424 0.7115; 0.3215 0.1758 0.9797; 0.5022 0.4281 0.9750; 0.3312 0.4879 0.2128; 0.5015 0.7583 0.2135; 0.3329 0.6748 0.4687; 0.5134 0.9108 0.4652; 0.3185 0.4910 0.7263; 0.5135 0.7511 0.7214; 0.3384 0.6617 0.9699; 0.5022 0.9085 0.9691; 0.6705 0.9994 0.2265; 0.8350 0.2393 0.2182; 0.6703 0.1654 0.4670; 0.8341 0.4156 0.4743; 0.6716 0.9989 0.7089; 0.8346 0.2499 0.7158; 0.6787 0.1692 0.9666; 0.8356 0.4143 0.9626; 0.6620 0.4967 0.2122; 0.8453 0.7560 0.2188; 0.6707 0.6653 0.4737; 0.8359 0.9157 0.4673; 0.6812 0.5062 0.7220; 0.8348 0.7527 0.7159; 0.6730 0.6671 0.9634; 0.8458 0.9112 0.9672"}}, "run_times": ["one route's r²SCAN+rVV10 relaxations and elastic bands in our DFT code, with starts and steps from PET-MAD (96 atoms): 674 s on 8 vCPUs (Intel Xeon).", "a search for paths with PET-MAD, and its r²SCAN+rVV10 saddles in our DFT code, 2 runs (96 atoms): 2,452 to 5,176 s each on 16 vCPUs (AMD EPYC).", "r²SCAN+rVV10 single points in our DFT code, with a search for lower electronic states and Bader charges (96 atoms): 527 s on 8 vCPUs (AMD EPYC).", "the phases, bands and saddle relaxed again in r²SCAN, in our DFT code, with steps from PET-MAD (96 atoms): 651 s on 8 vCPUs (Intel Xeon).", "r²SCAN single points in our DFT code, with a search for lower electronic states (96 atoms): 156 s on 8 vCPUs (Intel Xeon).", "the phases, bands and saddle relaxed again in PBEsol, in our DFT code, with steps from PET-MAD (96 atoms): 420 s on 8 vCPUs (AMD EPYC).", "PBEsol single points in our DFT code, with a search for lower electronic states (96 atoms): 84 s on 8 vCPUs (Intel Xeon).", "the phases, bands and saddle relaxed again in LDA, in our DFT code, with steps from PET-MAD (96 atoms): 484 s on 8 vCPUs (Intel Xeon).", "LDA single points in our DFT code, with a search for lower electronic states (96 atoms): 111 s on 8 vCPUs (Intel Xeon).", "HSE06 single points in our DFT code, with a search for lower electronic states (96 atoms): 38 s on one H100.", "r²SCAN+rVV10 single points in our DFT code, with a search for lower electronic states and Berry phases (96 atoms): 201 s on 8 vCPUs (Intel Xeon).", "r²SCAN single points in our DFT code, with a search for lower electronic states and Berry phases (96 atoms): 171 s on 8 vCPUs (Intel Xeon).", "PBEsol single points in our DFT code, with a search for lower electronic states and Berry phases (96 atoms): 124 s on 8 vCPUs (Intel Xeon).", "LDA single points in our DFT code, with a search for lower electronic states and Berry phases (96 atoms): 142 s on 8 vCPUs (Intel Xeon)."]}